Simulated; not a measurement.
{"formula": "C9H6O3W", "space_group": "P2_1/m", "property": "spin–orbit splittings at the band edges", "method": {"name": "r²SCAN with spin–orbit coupling", "program": "dft", "known_error": "In our tests on 11 semiconductors with no atom heavier than tellurium, r²SCAN's split-off energies were typically 5% under the measured ones (in Carrier and Wei, arXiv:cond-mat/0403409), while its gaps are usually too narrow, and its spin splittings have had only one test against measurement (Sakano et al., arXiv:1205.3005)."}, "notes": ["The bands, and so the gap, were made self-consistent with spin–orbit coupling, with no atom moved.", "The crystal has an inversion, which with time reversal keeps every level twofold, so no band's spins are split.", "Coordinates of k are in the reciprocal axes of the conventional cell.", "The remaining notes are on the crystal's structure and ground state.", "In a crystal of molecules, the gap in r²SCAN+rVV10 was typically 35 to 45% narrower than by G₀W₀ in our tests."], "values": {"r²SCAN_gap_without_the_coupling_eV": 2.9, "r²SCAN_gap_with_the_coupling_eV": 2.85, "valence_top_at": "near k = (0.08, 0.17, −0.5)", "conduction_bottom_at": "zone-boundary point k = (0.5, 0, 0)", "valence_spin_splitting_meV": 0, "valence_spin_splitting_coefficient_α_eV_Å": 0, "conduction_spin_splitting_meV": 0, "conduction_spin_splitting_coefficient_α_eV_Å": 0}, "structure": {"cell": {"a": 5.887, "b": 10.88, "c": 6.633, "beta": 99.57}, "sites": [["W", "2e", 0.1691, 0.25, 0.4793], ["H", "4f", 0.0957, 0.0203, 0.7468], ["H", "4f", 0.2659, 0.6355, 0.3818], ["H", "4f", 0.4564, 0.136, 0.8805], ["C", "2e", 0.9343, 0.25, 0.2345], ["C", "4f", 0.109, 0.6846, 0.3237], ["C", "4f", 0.0943, 0.1198, 0.7495], ["C", "4f", 0.2999, 0.1855, 0.824], ["C", "4f", 0.3408, 0.1286, 0.3491], ["O", "2e", 0.7833, 0.25, 0.0972], ["O", "4f", 0.4455, 0.0563, 0.2728]], "relaxed_in": "r²SCAN+rVV10", "starting_structure": "a measured one from the Crystallography Open Database"}, "ground_state": {"method": "r²SCAN+rVV10", "program": "dft", "energy_above_hull_meV_per_atom": 350, "magnetic_order": "none"}, "notes_on_the_results": {"notes": ["Without the coupling, neither edge is a threefold level that lies clear of the other bands, so no split-off energy is given.", "The remaining notes are on the crystal's structure and ground state.", "Its volume ends 6% smaller than in the measured structure from which it began. The calculation leaves out thermal and zero-point expansion."]}, "run_times": {"this_property": ["r²SCAN single point, 2 runs (38 atoms): 8 s (36 k-points) and 21 s (108 k-points) on 16 vCPUs (Intel Xeon).", "r²SCAN single point with band energies, 3 runs (38 atoms, 36 k-points): from 5 s (bands at 10 k-points) to 18 s (bands at 79 k-points) on 16 vCPUs, summing to 32 s.", "r²SCAN+SOC single point with band energies (38 atoms, 36 k-points, with a search for the band edges over many further k-points): 60 s on 16 vCPUs (Intel Xeon).", "Together these used 32 vCPU-minutes."]}}